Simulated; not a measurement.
{"formula": "LiSmO2", "space_group": "P2_1/c", "property": "orbital make-up of the electronic states", "method": {"name": "r²SCAN, with Löwdin's projections of the states", "program": "our DFT code", "known_error": "In our tests on 61 crystals, our DFT code and VASP agreed within 0.05 eV on a centre and 1 point on a share nine times in ten, but another choice of orbitals often changes a share by 10 to 60% of itself, and typically moves a centre by 0.1 eV, or by 0.3 for an early metal's d and 0.7 for a metal's p."}, "notes": ["Our DFT code projects the states on free atoms' orbitals, made orthogonal by Löwdin's method, and our own script averages over energy, so counts and shares are approximate.", "A shell's centre is the mean energy of the middle 80% of its filled states, over all its element's atoms, and its marks are the means around their 10% and 90% points. Its count includes its share of the bonds, so a formally empty shell has one too.", "What a shell has below the lowest energy that is counted, as in the 2s bands of N, O and F, is left out, so its count can be short.", "Energies are from the valence-band top, and states are counted down to −12 eV. A shell may have gaps between its marks, so its centre is a mean and needn't be a level. Weight in a distant band can pull a mark far out, and the centre too.", "The shares of the highest filled and the lowest empty state are means over any states that are degenerate with them. Those within 0.3 eV can differ, since a flatter band nearby can outweigh that state.", "The rest of the states lies in shells that aren't named, such as most elements' outer s, or in no orbital, as between the atoms. Most metals' empty p shells aren't projected on, so their neighbours' counts and shares take in part of that weight.", "The d shell of Sm is wide enough to take in part of the neighbours' states, so its weight in the filled states can be too high.", "The remaining notes are on the crystal's structure and ground state.", "Sm is calculated as trivalent, with its 4f electrons held in the core, so their moment and levels are left out. Its PAW file is pslibrary's, regenerated with an added f projector that was set by agreement with VASP.", "Sm's empty 4f level may really lie below the conduction band, and narrow the gap.", "The gap in r²SCAN is usually too narrow, unless a real 4f level lies inside it."], "caution": "The crystal's structure or ground state is in some doubt; see the notes after the results.", "structure": {"cell": {"a": 5.686, "b": 5.995, "c": 5.675, "beta": 102.68}, "sites": [["Li", "4e", 0.1629, 0.1394, 0.1775], ["Sm", "4e", 0.2985, 0.5699, 0.1959], ["O", "4e", 0.072, 0.6331, 0.7956], ["O", "4e", 0.4143, 0.2387, 0.9835]], "relaxed_in": "r²SCAN", "starting_structure": "a calculated one from the Materials Project"}, "values": {"filled_shells": {"Sm 5d": {"electrons_per_atom": 1.3, "centre_eV": -2.33, "lower_mark_eV": -3.2, "upper_mark_eV": -1.1}, "O 2p": {"electrons_per_atom": 5.0, "centre_eV": -1.68, "lower_mark_eV": -3.0, "upper_mark_eV": -0.6}}, "shares_within_0.3_eV_of_the_valence_band_top_percent": {"O 2p": 95, "Sm 5d": 2, "the rest": 3}, "shares_within_0.3_eV_of_the_conduction_band_bottom_percent": {"Sm 5d": 81, "O 2p": 15, "the rest": 5}, "shares_of_the_highest_filled_state_percent": {"O 2p": 96, "Sm 5d": 2, "the rest": 2}, "shares_of_the_lowest_empty_state_percent": {"Sm 5d": 84, "O 2p": 12, "the rest": 4}}, "ground_state": {"method": "r²SCAN", "program": "our DFT code", "energy_above_hull_meV_per_atom": 0, "magnetic_order_without_4f_moments": "none"}, "notes_on_the_results": {"notes": ["The remaining notes are on the crystal's structure and ground state.", "Only estimates put some other structures of this formula higher, so one may still be lower. They rest partly on a stored DFT result in VASP's r²SCAN, shifted by a fit to the scale of our DFT code's r²SCAN, and partly on a structure that a learned potential relaxed, and DFT didn't."]}, "run_times": {"this_property": ["Our DFT code, r²SCAN single point with density of states (16 atoms, 5×5×5 k-mesh, 10×10×10 k-mesh for the density of states): 27 s on 16 vCPUs (AMD EPYC)."]}}